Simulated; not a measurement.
{"material": "amorphous Fe₇₁B₁₈Mo₁₁", "nominal_atomic_percent": {"B": 18.0, "Fe": 71.0, "Mo": 11.0}, "how_its_cells_were_made": "The learned potential PET-OMat-S 1.0 cooled 4 melts of about 100 atoms (starting temperature 3000 to 3300 K) at 83 to 90 K/ps, with its pressure corrected to DFT's, to 45% of their starting temperature, and then to 300 K in a few ps. VASP, in r²SCAN at one k-point, with collinear spin from a ferromagnetic start, then relaxed each glass's atoms and volume at 0 K. So fast a quench leaves more disorder than a real glass has, and the composition may really crystallise or unmix.", "cell": "Number 1 of 4. One cell's values scatter about the glass's.", "atoms_in_the_cell": {"B": 18, "Fe": 71, "Mo": 11}, "structure": {"method": "A learned potential's quench, relaxed in r²SCAN by VASP.", "cubic_cell_side_angstrom": 10.371, "positions_angstrom": {"B": [[2.72, 4.67, 6.41], [1.91, 2.36, 0.42], [10.24, 6.26, 7.86], [4.98, 9.51, 5.29], [6.14, 5.75, 7.5], [8.22, 1.64, 5.65], [0.58, 10.12, 6.89], [3.47, 8.64, 2.72], [8.46, 5.7, 0.77], [2.43, 3.04, 7.13], [2.81, 2.24, 3.73], [8.97, 9.92, 0.29], [7.96, 2.17, 1.97], [4.33, 0.64, 5.97], [6.71, 7.77, 2.34], [4.42, 1.26, 10.32], [5.4, 5.02, 3.12], [5.88, 0.38, 0.1]], "Fe": [[1.1, 4.18, 0.04], [8.86, 7.41, 5.11], [9.38, 7.83, 9.26], [4.14, 5.12, 4.81], [6.1, 7.81, 5.83], [0.64, 4.29, 7.6], [7.27, 3.88, 0.2], [5.99, 2.0, 9.02], [0.17, 1.16, 0.27], [2.75, 4.88, 8.57], [3.8, 1.37, 7.97], [0.37, 5.0, 3.11], [7.96, 8.78, 7.12], [2.02, 6.0, 4.66], [2.8, 8.39, 0.62], [4.92, 4.22, 1.23], [10.36, 1.83, 6.6], [10.26, 8.28, 3.07], [2.18, 0.89, 6.26], [3.82, 7.67, 4.75], [3.17, 10.04, 4.32], [7.32, 6.43, 9.43], [4.24, 6.24, 6.88], [1.78, 9.92, 2.31], [6.91, 10.28, 5.17], [4.35, 10.16, 1.55], [0.01, 5.79, 5.83], [3.55, 7.36, 8.93], [3.47, 1.96, 1.81], [1.22, 6.72, 9.37], [4.67, 3.87, 7.45], [1.93, 6.78, 7.04], [3.12, 5.86, 0.48], [7.94, 8.79, 3.62], [3.8, 2.64, 5.57], [0.14, 6.37, 1.11], [6.08, 2.11, 6.24], [7.88, 1.15, 7.59], [5.39, 8.86, 3.4], [8.62, 6.41, 2.73], [8.35, 7.98, 1.05], [5.17, 5.34, 9.42], [3.71, 8.96, 6.89], [7.11, 1.9, 3.87], [1.96, 7.22, 2.61], [8.65, 4.93, 4.53], [8.06, 1.44, 0.01], [5.8, 10.15, 7.27], [10.24, 8.12, 7.09], [6.5, 5.95, 1.42], [1.46, 2.09, 8.68], [1.01, 0.9, 4.16], [9.41, 5.17, 9.4], [4.43, 9.77, 9.25], [9.69, 0.02, 8.56], [0.45, 8.96, 0.53], [7.07, 4.0, 8.13], [6.39, 4.49, 5.49], [7.22, 4.03, 2.75], [1.11, 2.47, 2.3], [5.88, 2.06, 1.43], [5.76, 7.75, 8.15], [6.56, 6.47, 3.98], [8.2, 6.16, 7.11], [4.94, 3.12, 3.55], [9.46, 3.71, 1.36], [3.62, 3.11, 9.92], [2.49, 0.47, 10.32], [5.04, 0.88, 3.79], [4.35, 6.7, 2.55], [8.65, 3.54, 6.43]], "Mo": [[9.37, 2.82, 8.96], [1.32, 8.63, 5.19], [7.02, 10.17, 1.87], [7.21, 9.43, 9.41], [9.42, 2.61, 3.97], [9.47, 0.41, 2.4], [1.79, 9.28, 8.5], [9.42, 10.13, 5.29], [2.79, 4.43, 2.61], [5.46, 8.01, 0.45], [1.38, 3.44, 4.98]]}}, "density": {"method": "The volume that VASP's r²SCAN gave after the learned potential's quench.", "known_error": "Against 31 measured amorphous metals it was 3% high on average, and its root-mean-square error in a change was 9%.", "g_per_cm3": 7.76}}